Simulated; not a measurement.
{"material": "amorphous Ta₀.₆Ge₀.₄O₂.₃ on Ge", "family": "amorphous insulators on silicon, germanium and other cubic channels", "design": {"channel": "Ge", "host": "Ta", "guest": "Ge", "share": 0.4, "nitrogen": 0}, "what": "one periodic stack of amorphous Ta₀.₆Ge₀.₄O₂.₃ and Ge(001), with two interfaces", "formula": "Ta24Ge104O108", "method": "A stack is periodic, with two abrupt interfaces on Ge(001), and has no native oxide, interlayer, hydrogen or fixed charge. The insulator has just enough extra anions to take the electrons of the faces' cut bonds. The insulator was melted and quenched between the faces by the learned potential PET-MAD, with every mass set to 25 u, under restraints that keep the channel whole, its back bonds free of anions, the anions apart and the film unpolarised. Then r²SCAN relaxed it for up to about eight steps at one k-point, with the channel's inner planes held, and lined up the two sides by the potentials at their atoms. The insulator's edges are medians over 6 cells of the glass alone, which PET-MAD quenched and r²SCAN relaxed. They are from PBE0 with 1/ε∞ of exact exchange, in one snapshot of PET-MAD's zero-point and 300 K vibrations. The channel's edges are HSE06's at r²SCAN's lattice, with the valence edge raised as spin–orbit coupling raises r²SCAN's. The code is our DFT code, but for the channel's lattice and spin–orbit shift and the glass's ε∞, which are VASP's.", "check_against_measurements": {"summary": "This method failed its check, against internal photoemission from one group on 12 channels and photoemission from seven groups on silicon. Between channels, a change in the insulator's conduction edge over the channel's valence edge was 0.68 eV off (root mean square), where 0.5 was allowed and predicting no change gives 0.70. A change of insulator was 0.69 eV off for electrons, against 0.64, and 0.87 for holes, against 0.92. Without silica, both were about twice as far off as predicting no change. Against internal photoemission, the conduction edges of insulators other than silica lay 0.5 eV too low on silicon, on average, and 0.5 eV too high on germanium. Barriers for holes were 0.7 eV too high on average, and Al₂O₃'s and HfO₂'s on silicon 0.9 to 2.3 eV too high. Nine of the alloy channels weren't compared, SiGe among them. The channel's gap, which the barrier for electrons subtracts, is unchecked, as are the density, the permittivity and the bonds.", "properties": {}}, "caveats": ["The potential feels no long-range field, and it sets where the ions near the interface end up, and so the interface's dipole. Melting eight pairs again in r²SCAN moved their mean barriers by up to 0.7 eV, and the standard errors leave that out.", "A stack has a gap if r²SCAN gives it over 0.3 eV at its one k-point. The others are averaged in, and the mean is unsound if they are the majority.", "By our own rule, a cell is partly crystallised if its cations' strongest Bragg peak is over half a perfect crystal's. Glassy ones have 0.15 to 0.4 of it, and some lie between.", "The hybrid's gaps of these glasses can miss those of real films by about 2 eV either way. Silica's is 9.9 eV against a measured 8.9 (Afanas'ev and Stesmans, 2000)."], "this_stack": {"electron_barrier_ev": 1.594, "hole_barrier_ev": 4.046, "r2scan_gap_at_one_k_point_ev": 0.873}, "mean_of_all_stacks": {"electron_barrier_ev": 1.838, "hole_barrier_ev": 3.802, "percent_with_a_gap": 90.0}, "partly_crystallised": false, "strongest_bragg_peak_of_the_cations": 0.201, "mean_atom_of_the_channel_faces": {"bonds_to_insulator_anions": 2.125, "bonds_to_insulator_cations": 0.0, "bonds_along_the_face": 0.0, "share_with_under_four_bonds": 0.0}, "largest_force_left_ev_angstrom": 0.094, "quench_ps": 14.1, "structure_from_learned_potential": {"lattice_angstrom": [[11.361, 0.0, 0.0], [0.0, 11.361, 0.0], [0.0, 0.0, 34.248]], "sites_fractional": [["Ge", 0.0438, 0.0325, 0.4099], ["Ge", 0.2521, 0.2506, 0.4143], ["Ge", 0.0342, 0.4891, 0.4121], ["Ge", 0.2342, 0.7348, 0.4121], ["Ge", 0.5911, 0.0115, 0.4283], ["Ge", 0.7353, 0.2487, 0.4128], ["Ge", 0.5125, 0.532, 0.4115], ["Ge", 0.7395, 0.7174, 0.4115], ["Ge", 0.1386, 0.3655, 0.3669], ["Ge", 0.4022, 0.1153, 0.3812], ["Ge", 0.1301, 0.8785, 0.3696], ["Ge", 0.3781, 0.6366, 0.3694], ["Ge", 0.6224, 0.3833, 0.3726], ["Ge", 0.8794, 0.1298, 0.3752], ["Ge", 0.6364, 0.875, 0.3741], ["Ge", 0.8884, 0.6144, 0.3745], ["Ge", 0.998, 0.2493, 0.3306], ["Ge", 0.2635, 0.0093, 0.3332], ["Ge", 0.0002, 0.7504, 0.3321], ["Ge", 0.2556, 0.5045, 0.33], ["Ge", 0.4976, 0.25, 0.3335], ["Ge", 0.7568, 0.0032, 0.3327], ["Ge", 0.505, 0.7602, 0.3311], ["Ge", 0.7546, 0.5008, 0.3322], ["Ge", 0.125, 0.125, 0.2903], ["Ge", 0.375, 0.375, 0.2903], ["Ge", 0.125, 0.625, 0.2903], ["Ge", 0.375, 0.875, 0.2903], ["Ge", 0.625, 0.125, 0.2903], ["Ge", 0.875, 0.375, 0.2903], ["Ge", 0.625, 0.625, 0.2903], ["Ge", 0.875, 0.875, 0.2903], ["Ge", 0.0, 0.0, 0.2488], ["Ge", 0.25, 0.25, 0.2488], ["Ge", 0.0, 0.5, 0.2488], ["Ge", 0.25, 0.75, 0.2488], ["Ge", 0.5, 0.0, 0.2488], ["Ge", 0.75, 0.25, 0.2488], ["Ge", 0.5, 0.5, 0.2488], ["Ge", 0.75, 0.75, 0.2488], ["Ge", 0.125, 0.375, 0.2073], ["Ge", 0.375, 0.125, 0.2073], ["Ge", 0.125, 0.875, 0.2073], ["Ge", 0.375, 0.625, 0.2073], ["Ge", 0.625, 0.375, 0.2073], ["Ge", 0.875, 0.125, 0.2073], ["Ge", 0.625, 0.875, 0.2073], ["Ge", 0.875, 0.625, 0.2073], ["Ge", 0.0, 0.25, 0.1659], ["Ge", 0.25, 0.0, 0.1659], ["Ge", 0.0, 0.75, 0.1659], ["Ge", 0.25, 0.5, 0.1659], ["Ge", 0.5, 0.25, 0.1659], ["Ge", 0.75, 0.0, 0.1659], ["Ge", 0.5, 0.75, 0.1659], ["Ge", 0.75, 0.5, 0.1659], ["Ge", 0.125, 0.125, 0.1244], ["Ge", 0.375, 0.375, 0.1244], ["Ge", 0.125, 0.625, 0.1244], ["Ge", 0.375, 0.875, 0.1244], ["Ge", 0.625, 0.125, 0.1244], ["Ge", 0.875, 0.375, 0.1244], ["Ge", 0.625, 0.625, 0.1244], ["Ge", 0.875, 0.875, 0.1244], ["Ge", 0.0007, 0.9988, 0.0826], ["Ge", 0.2558, 0.2486, 0.0804], ["Ge", 0.0091, 0.4935, 0.0852], ["Ge", 0.2516, 0.7462, 0.0826], ["Ge", 0.4993, 0.0049, 0.0832], ["Ge", 0.7451, 0.2507, 0.0809], ["Ge", 0.5078, 0.4941, 0.0807], ["Ge", 0.7493, 0.7489, 0.0837], ["Ge", 0.138, 0.3833, 0.0403], ["Ge", 0.3852, 0.1284, 0.0377], ["Ge", 0.1141, 0.862, 0.0425], ["Ge", 0.3859, 0.6281, 0.0408], ["Ge", 0.6057, 0.3516, 0.0351], ["Ge", 0.8743, 0.1197, 0.041], ["Ge", 0.6227, 0.8774, 0.0447], ["Ge", 0.8722, 0.6094, 0.0485], ["Ge", 0.9823, 0.2765, 0.0057], ["Ge", 0.2652, 0.9697, 0.0082], ["Ge", 0.9978, 0.7135, 0.0033], ["Ge", 0.2409, 0.5353, 0.9981], ["Ge", 0.4668, 0.2176, 0.9734], ["Ge", 0.7471, 0.9874, 0.0006], ["Ge", 0.4888, 0.7773, 0.9992], ["Ge", 0.761, 0.4782, 0.0062], ["O", 0.404, 0.8424, 0.524], ["O", 0.9464, 0.8203, 0.8909], ["O", 0.4583, 0.8918, 0.7246], ["Ge", 0.3775, 0.8872, 0.8553], ["Ta", 0.7627, 0.5693, 0.7369], ["O", 0.3676, 0.3346, 0.963], ["O", 0.0175, 0.9436, 0.4509], ["O", 0.0123, 0.2763, 0.8755], ["O", 0.8972, 0.0671, 0.6416], ["O", 0.5674, 0.254, 0.737], ["Ta", 0.2741, 0.0347, 0.919], ["O", 0.2742, 0.7655, 0.7574], ["Ta", 0.2979, 0.0832, 0.6613], ["O", 0.8195, 0.8227, 0.8205], ["O", 0.808, 0.1876, 0.7413], ["O", 0.0313, 0.2433, 0.9572], ["Ge", 0.6921, 0.1638, 0.927], ["O", 0.152, 0.4411, 0.7207], ["O", 0.6629, 0.0807, 0.971], ["O", 0.818, 0.057, 0.9128], ["O", 0.6111, 0.1154, 0.8864], ["O", 0.9079, 0.9714, 0.761], ["O", 0.1671, 0.0846, 0.8815], ["O", 0.4242, 0.5153, 0.4542], ["O", 0.3895, 0.0478, 0.8618], ["O", 0.7316, 0.9895, 0.4531], ["O", 0.1578, 0.1241, 0.6336], ["O", 0.8638, 0.6377, 0.6975], ["Ta", 0.8111, 0.9286, 0.6428], ["O", 0.7873, 0.3057, 0.4576], ["O", 0.4182, 0.8992, 0.8032], ["O", 0.9306, 0.6161, 0.8525], ["O", 0.6706, 0.2696, 0.6686], ["O", 0.1679, 0.5802, 0.4297], ["O", 0.2375, 0.8259, 0.8406], ["Ta", 0.7623, 0.6844, 0.8483], ["O", 0.2514, 0.7417, 0.5706], ["Ge", 0.4868, 0.1704, 0.8647], ["O", 0.0933, 0.6535, 0.7036], ["O", 0.5621, 0.4662, 0.6264], ["O", 0.8653, 0.786, 0.6183], ["O", 0.9419, 0.2595, 0.6059], ["O", 0.7279, 0.4203, 0.7647], ["O", 0.1545, 0.1325, 0.4264], ["O", 0.644, 0.8347, 0.5117], ["O", 0.6688, 0.7026, 0.7463], ["Ta", 0.9996, 0.4839, 0.6931], ["O", 0.9729, 0.1478, 0.4762], ["Ta", 0.0153, 0.9975, 0.5043], ["O", 0.7863, 0.2856, 0.9133], ["O", 0.1876, 0.0203, 0.9657], ["O", 0.6856, 0.9207, 0.6786], ["Ta", 0.3398, 0.9593, 0.7592], ["Ge", 0.2496, 0.7165, 0.8067], ["O", 0.2944, 0.5357, 0.9502], ["Ge", 0.2736, 0.5031, 0.4647], ["O", 0.7607, 0.0323, 0.8313], ["O", 0.0454, 0.3427, 0.6664], ["O", 0.3934, 0.1106, 0.7638], ["Ta", 0.9396, 0.3332, 0.9215], ["Ta", 0.114, 0.0847, 0.8255], ["O", 0.1147, 0.7764, 0.6325], ["Ge", 0.4721, 0.6352, 0.8528], ["O", 0.3492, 0.5637, 0.7085], ["Ta", 0.7301, 0.7322, 0.9426], ["Ta", 0.5439, 0.2994, 0.6386], ["O", 0.4815, 0.7798, 0.8679], ["O", 0.8148, 0.6088, 0.7949], ["O", 0.1408, 0.889, 0.5168], ["Ta", 0.0154, 0.1879, 0.6514], ["O", 0.616, 0.6209, 0.8339], ["Ge", 0.7837, 0.9459, 0.7902], ["Ta", 0.999, 0.6626, 0.9049], ["O", 0.3261, 0.9426, 0.6274], ["O", 0.7882, 0.8661, 0.9706], ["O", 0.365, 0.3529, 0.7645], ["O", 0.9857, 0.0016, 0.8453], ["O", 0.9217, 0.8677, 0.6831], ["Ge", 0.9276, 0.2957, 0.4787], ["O", 0.0193, 0.0966, 0.5496], ["Ta", 0.3557, 0.4223, 0.9143], ["Ge", 0.9434, 0.1163, 0.749], ["O", 0.8789, 0.9142, 0.5162], ["O", 0.437, 0.1663, 0.6476], ["O", 0.3168, 0.8865, 0.9056], ["Ta", 0.2814, 0.7808, 0.6257], ["O", 0.2495, 0.5957, 0.505], ["O", 0.0651, 0.4314, 0.8184], ["O", 0.1207, 0.6297, 0.9887], ["Ta", 0.4951, 0.5638, 0.6671], ["O", 0.6231, 0.6279, 0.4296], ["O", 0.5696, 0.7606, 0.9542], ["O", 0.5436, 0.0505, 0.5416], ["O", 0.7676, 0.6198, 0.9002], ["Ge", 0.916, 0.2098, 0.5595], ["O", 0.2732, 0.7835, 0.4582], ["Ge", 0.523, 0.9303, 0.5112], ["O", 0.0148, 0.136, 0.7048], ["Ta", 0.8459, 0.9497, 0.8737], ["O", 0.2674, 0.003, 0.7065], ["O", 0.7215, 0.8228, 0.8874], ["O", 0.1488, 0.6677, 0.8967], ["O", 0.0034, 0.413, 0.4558], ["O", 0.288, 0.7814, 0.6812], ["O", 0.7183, 0.595, 0.9748], ["O", 0.9753, 0.4893, 0.9167], ["O", 0.8758, 0.3823, 0.9833], ["Ge", 0.767, 0.8718, 0.4839], ["O", 0.4111, 0.2867, 0.8858], ["Ge", 0.1352, 0.3388, 0.8518], ["O", 0.4591, 0.5303, 0.8895], ["O", 0.2472, 0.3517, 0.4575], ["O", 0.388, 0.6454, 0.6312], ["O", 0.2133, 0.4184, 0.8861], ["Ge", 0.4677, 0.2398, 0.7745], ["O", 0.4256, 0.3912, 0.6747], ["O", 0.4855, 0.9794, 0.4644], ["O", 0.3726, 0.8743, 0.9865], ["O", 0.5322, 0.2295, 0.8195], ["O", 0.9335, 0.331, 0.5281], ["O", 0.6059, 0.1656, 0.4239], ["O", 0.1074, 0.6667, 0.7957], ["O", 0.6666, 0.9313, 0.7591], ["Ta", 0.3008, 0.3781, 0.7146], ["O", 0.5901, 0.273, 0.948], ["O", 0.5944, 0.2287, 0.5919], ["O", 0.9932, 0.56, 0.6442], ["O", 0.5593, 0.7133, 0.679], ["O", 0.7786, 0.1515, 0.5455], ["O", 0.9499, 0.5132, 0.75], ["Ge", 0.2421, 0.6794, 0.7142], ["O", 0.6301, 0.508, 0.7039], ["O", 0.3577, 0.6115, 0.818], ["Ta", 0.607, 0.833, 0.7174], ["Ta", 0.9735, 0.7281, 0.658], ["O", 0.8146, 0.7543, 0.4556], ["Ta", 0.7196, 0.3138, 0.7235], ["O", 0.8459, 0.4057, 0.6984], ["O", 0.1937, 0.9941, 0.7888], ["Ta", 0.2599, 0.7681, 0.5161], ["O", 0.4075, 0.1086, 0.9406], ["O", 0.7042, 0.9882, 0.6025], ["O", 0.9269, 0.7024, 0.9566], ["Ta", 0.9846, 0.5618, 0.801], ["Ge", 0.6577, 0.1002, 0.5719], ["O", 0.019, 0.1735, 0.7886], ["O", 0.2091, 0.2316, 0.8264], ["O", 0.2671, 0.2326, 0.6943]]}, "structure_after_r2scan": {"lattice_angstrom": [[11.361, 0.0, 0.0], [0.0, 11.361, 0.0], [0.0, 0.0, 34.248]], "sites_fractional": [["Ge", 0.04, 0.0301, 0.4091], ["Ge", 0.2512, 0.2428, 0.4132], ["Ge", 0.032, 0.4837, 0.4116], ["Ge", 0.2323, 0.7303, 0.41], ["Ge", 0.5903, 0.0044, 0.4269], ["Ge", 0.7314, 0.2431, 0.4125], ["Ge", 0.5112, 0.5289, 0.4105], ["Ge", 0.7395, 0.7111, 0.4117], ["Ge", 0.1377, 0.3611, 0.367], ["Ge", 0.4021, 0.1062, 0.3812], ["Ge", 0.1277, 0.8768, 0.3692], ["Ge", 0.3781, 0.6331, 0.3687], ["Ge", 0.6199, 0.3779, 0.3725], ["Ge", 0.878, 0.1289, 0.375], ["Ge", 0.6405, 0.87, 0.3739], ["Ge", 0.8874, 0.6101, 0.3745], ["Ge", 0.9966, 0.2479, 0.3299], ["Ge", 0.2622, 0.0085, 0.3326], ["Ge", 0.9982, 0.7481, 0.3316], ["Ge", 0.253, 0.5024, 0.3296], ["Ge", 0.4936, 0.2456, 0.3332], ["Ge", 0.7565, 0.0017, 0.332], ["Ge", 0.5051, 0.7594, 0.3306], ["Ge", 0.7515, 0.4977, 0.3318], ["Ge", 0.125, 0.125, 0.2903], ["Ge", 0.375, 0.375, 0.2903], ["Ge", 0.125, 0.625, 0.2903], ["Ge", 0.375, 0.875, 0.2903], ["Ge", 0.625, 0.125, 0.2903], ["Ge", 0.875, 0.375, 0.2903], ["Ge", 0.625, 0.625, 0.2903], ["Ge", 0.875, 0.875, 0.2903], ["Ge", 0.0, 0.0, 0.2488], ["Ge", 0.25, 0.25, 0.2488], ["Ge", 0.0, 0.5, 0.2488], ["Ge", 0.25, 0.75, 0.2488], ["Ge", 0.5, 0.0, 0.2488], ["Ge", 0.75, 0.25, 0.2488], ["Ge", 0.5, 0.5, 0.2488], ["Ge", 0.75, 0.75, 0.2488], ["Ge", 0.125, 0.375, 0.2073], ["Ge", 0.375, 0.125, 0.2073], ["Ge", 0.125, 0.875, 0.2073], ["Ge", 0.375, 0.625, 0.2073], ["Ge", 0.625, 0.375, 0.2073], ["Ge", 0.875, 0.125, 0.2073], ["Ge", 0.625, 0.875, 0.2073], ["Ge", 0.875, 0.625, 0.2073], ["Ge", 0.0, 0.25, 0.1659], ["Ge", 0.25, 0.0, 0.1659], ["Ge", 0.0, 0.75, 0.1659], ["Ge", 0.25, 0.5, 0.1659], ["Ge", 0.5, 0.25, 0.1659], ["Ge", 0.75, 0.0, 0.1659], ["Ge", 0.5, 0.75, 0.1659], ["Ge", 0.75, 0.5, 0.1659], ["Ge", 0.125, 0.125, 0.1244], ["Ge", 0.375, 0.375, 0.1244], ["Ge", 0.125, 0.625, 0.1244], ["Ge", 0.375, 0.875, 0.1244], ["Ge", 0.625, 0.125, 0.1244], ["Ge", 0.875, 0.375, 0.1244], ["Ge", 0.625, 0.625, 0.1244], ["Ge", 0.875, 0.875, 0.1244], ["Ge", 0.9979, 0.9997, 0.0831], ["Ge", 0.2524, 0.2504, 0.0812], ["Ge", 0.0064, 0.4961, 0.0856], ["Ge", 0.249, 0.7467, 0.0831], ["Ge", 0.4962, 0.0063, 0.0834], ["Ge", 0.7413, 0.2527, 0.0812], ["Ge", 0.5074, 0.4937, 0.0815], ["Ge", 0.7474, 0.7505, 0.0848], ["Ge", 0.132, 0.3822, 0.0407], ["Ge", 0.3739, 0.1249, 0.0377], ["Ge", 0.1061, 0.8587, 0.0432], ["Ge", 0.3802, 0.6241, 0.0417], ["Ge", 0.5942, 0.3458, 0.0356], ["Ge", 0.8668, 0.1171, 0.0412], ["Ge", 0.6172, 0.8749, 0.0456], ["Ge", 0.8664, 0.6101, 0.049], ["Ge", 0.975, 0.2747, 0.0085], ["Ge", 0.2526, 0.9663, 0.0089], ["Ge", 0.9936, 0.7087, 0.0042], ["Ge", 0.2343, 0.532, 0.9994], ["Ge", 0.4345, 0.2035, 0.9726], ["Ge", 0.7366, 0.9855, 0.001], ["Ge", 0.4771, 0.7772, 0.002], ["Ge", 0.7499, 0.4766, 0.01], ["O", 0.4006, 0.8282, 0.523], ["O", 0.9211, 0.8162, 0.8911], ["O", 0.4331, 0.8727, 0.7242], ["Ge", 0.3504, 0.866, 0.8555], ["Ta", 0.7375, 0.5529, 0.737], ["O", 0.3273, 0.3127, 0.9616], ["O", 0.0083, 0.9405, 0.4499], ["O", 0.9838, 0.2586, 0.8809], ["O", 0.8748, 0.0441, 0.6341], ["O", 0.5396, 0.239, 0.7395], ["Ta", 0.2499, 0.0188, 0.9181], ["O", 0.2466, 0.7505, 0.756], ["Ta", 0.273, 0.0694, 0.6599], ["O", 0.7899, 0.8124, 0.82], ["O", 0.7875, 0.1774, 0.7388], ["O", 0.0187, 0.2424, 0.9595], ["Ge", 0.6651, 0.1587, 0.9283], ["O", 0.1265, 0.4294, 0.7161], ["O", 0.6464, 0.0774, 0.9726], ["O", 0.7912, 0.0508, 0.9121], ["O", 0.588, 0.1116, 0.8866], ["O", 0.8739, 0.9538, 0.7596], ["O", 0.1429, 0.0639, 0.8795], ["O", 0.421, 0.5144, 0.4531], ["O", 0.3681, 0.0277, 0.8617], ["O", 0.7277, 0.9831, 0.4543], ["O", 0.1344, 0.1134, 0.6322], ["O", 0.8398, 0.6264, 0.6978], ["Ta", 0.7844, 0.9081, 0.6392], ["O", 0.7841, 0.3056, 0.4564], ["O", 0.389, 0.8772, 0.803], ["O", 0.9112, 0.6165, 0.851], ["O", 0.6399, 0.255, 0.6699], ["O", 0.1657, 0.5758, 0.428], ["O", 0.2127, 0.7976, 0.8408], ["Ta", 0.7409, 0.6759, 0.8491], ["O", 0.2384, 0.734, 0.5688], ["Ge", 0.4582, 0.1554, 0.8657], ["O", 0.0651, 0.6418, 0.7032], ["O", 0.5388, 0.4535, 0.6272], ["O", 0.8333, 0.76, 0.6181], ["O", 0.9233, 0.2489, 0.6049], ["O", 0.7015, 0.4059, 0.766], ["O", 0.1534, 0.1254, 0.4268], ["O", 0.6435, 0.8319, 0.5137], ["O", 0.6474, 0.6916, 0.7454], ["Ta", 0.9679, 0.4674, 0.6931], ["O", 0.9694, 0.1459, 0.4757], ["Ta", 0.0124, 0.9928, 0.5029], ["O", 0.7625, 0.2797, 0.9193], ["O", 0.17, 0.0088, 0.9659], ["O", 0.6669, 0.9051, 0.6781], ["Ta", 0.3141, 0.9405, 0.7586], ["Ge", 0.2315, 0.6952, 0.8048], ["O", 0.2879, 0.5264, 0.9512], ["Ge", 0.2708, 0.4977, 0.4626], ["O", 0.73, 0.0219, 0.8307], ["O", 0.9945, 0.3133, 0.6729], ["O", 0.3671, 0.0922, 0.7654], ["Ta", 0.9159, 0.3292, 0.9261], ["Ta", 0.0874, 0.0683, 0.8237], ["O", 0.0892, 0.7518, 0.6295], ["Ge", 0.4518, 0.6153, 0.8521], ["O", 0.3235, 0.5512, 0.7082], ["Ta", 0.7137, 0.7277, 0.9445], ["Ta", 0.5194, 0.286, 0.6374], ["O", 0.4554, 0.7593, 0.8684], ["O", 0.7919, 0.5967, 0.7942], ["O", 0.1395, 0.8863, 0.5151], ["Ta", 0.9863, 0.1651, 0.6492], ["O", 0.5977, 0.6039, 0.8353], ["Ge", 0.7514, 0.9342, 0.7899], ["Ta", 0.9761, 0.6574, 0.9055], ["O", 0.2978, 0.9287, 0.6268], ["O", 0.7751, 0.8631, 0.9703], ["O", 0.3324, 0.336, 0.764], ["O", 0.9557, 0.9924, 0.8429], ["O", 0.9035, 0.8549, 0.6791], ["Ge", 0.9235, 0.2934, 0.4776], ["O", 0.0094, 0.0911, 0.549], ["Ta", 0.3259, 0.4065, 0.9141], ["Ge", 0.9176, 0.0945, 0.7457], ["O", 0.879, 0.9065, 0.5161], ["O", 0.4112, 0.1533, 0.6466], ["O", 0.2905, 0.8691, 0.9057], ["Ta", 0.2558, 0.7662, 0.6236], ["O", 0.2446, 0.5881, 0.5036], ["O", 0.0177, 0.4087, 0.8224], ["O", 0.115, 0.6256, 0.9891], ["Ta", 0.468, 0.5505, 0.6671], ["O", 0.6201, 0.6253, 0.4293], ["O", 0.5551, 0.7555, 0.9565], ["O", 0.5276, 0.0428, 0.5386], ["O", 0.754, 0.6166, 0.9015], ["Ge", 0.9027, 0.2007, 0.5576], ["O", 0.2674, 0.7779, 0.457], ["Ge", 0.5172, 0.9186, 0.5087], ["O", 0.9852, 0.0952, 0.7007], ["Ta", 0.8169, 0.9424, 0.8735], ["O", 0.2467, 0.9904, 0.7058], ["O", 0.696, 0.815, 0.8873], ["O", 0.1266, 0.6605, 0.9006], ["O", 0.002, 0.412, 0.4567], ["O", 0.2585, 0.7703, 0.6799], ["O", 0.7087, 0.5922, 0.9767], ["O", 0.9517, 0.4835, 0.9159], ["O", 0.8664, 0.3816, 0.9864], ["Ge", 0.765, 0.8653, 0.4842], ["O", 0.3724, 0.2664, 0.8855], ["Ge", 0.0998, 0.3222, 0.8548], ["O", 0.434, 0.5069, 0.8872], ["O", 0.2455, 0.3464, 0.4561], ["O", 0.3604, 0.63, 0.6315], ["O", 0.1816, 0.408, 0.8868], ["Ge", 0.4353, 0.2249, 0.7756], ["O", 0.3995, 0.3767, 0.674], ["O", 0.4817, 0.9621, 0.4615], ["O", 0.3622, 0.8724, 0.9878], ["O", 0.499, 0.2195, 0.8208], ["O", 0.9186, 0.3244, 0.5277], ["O", 0.6049, 0.1593, 0.4259], ["O", 0.0957, 0.6294, 0.7947], ["O", 0.6332, 0.9205, 0.7592], ["Ta", 0.2748, 0.3634, 0.7133], ["O", 0.555, 0.2633, 0.9474], ["O", 0.5775, 0.2135, 0.5921], ["O", 0.967, 0.5386, 0.6442], ["O", 0.5354, 0.6989, 0.6779], ["O", 0.7653, 0.1372, 0.5461], ["O", 0.924, 0.4955, 0.7499], ["Ge", 0.2149, 0.6663, 0.7124], ["O", 0.5973, 0.4949, 0.7064], ["O", 0.3449, 0.5945, 0.8148], ["Ta", 0.5837, 0.8189, 0.7164], ["Ta", 0.9487, 0.7104, 0.6569], ["O", 0.811, 0.746, 0.4566], ["Ta", 0.6892, 0.3003, 0.7245], ["O", 0.8047, 0.4048, 0.6987], ["O", 0.1683, 0.9726, 0.7887], ["Ta", 0.2545, 0.7605, 0.5134], ["O", 0.3854, 0.0908, 0.9395], ["O", 0.6747, 0.9701, 0.6008], ["O", 0.9174, 0.6977, 0.9579], ["Ta", 0.9588, 0.5445, 0.8013], ["Ge", 0.6399, 0.0876, 0.57], ["O", 0.9985, 0.1535, 0.7839], ["O", 0.1726, 0.2202, 0.8268], ["O", 0.2393, 0.2186, 0.6934]]}, "definitions": "The barrier for holes is the channel's valence edge less the insulator's, and that for electrons is the insulator's conduction edge less the channel's. By our own rule, the glass's valence edge passes over one filled level for every 20 anions, which in oxides usually puts it 0.2 to 0.7 eV under the highest, and with nitrogen can put it further. Its conduction edge passes over up to as many empty levels that are spread over fewer than ten atoms.", "run_times": ["r²SCAN and HSE06 on the channel's crystal in our DFT code (8 atoms): 44 s on 16 vCPUs (Intel Xeon).", "melt, quench and vibrations of the glass with PET-MAD, 6 runs (99 atoms): 1,919 to 2,270 s each on 4 vCPUs (AMD EPYC).", "r²SCAN relaxation of the glass in our DFT code, 6 runs (99 atoms): 188 to 647 s each on 16 vCPUs (AMD EPYC, Intel Xeon).", "levels of the glass in our DFT code, once with HSE06 and twice with dielectric-dependent PBE0, 6 runs (99 atoms): 262 to 554 s each on 16 vCPUs (AMD EPYC, Intel Xeon).", "melt and quench of the insulator on the channel with PET-MAD, 10 runs (236 atoms): 739 to 1,341 s each on 16 vCPUs (AMD EPYC, Intel Xeon).", "r²SCAN relaxation of the stack in our DFT code, 10 runs (236 atoms): 302 to 1,204 s each on 16 vCPUs (AMD EPYC, Intel Xeon)."]}